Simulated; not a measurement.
{"formula": "In2GeS", "space_group": "I-42d", "property": "Bader charges", "method": {"name": "r²SCAN+rVV10, with Bader's analysis of the density", "program": "our DFT code", "known_error": "In our tests on over 100 crystals, our DFT code's and VASP's mean charges of an element differed by 0.01 e in the median, and by about 0.3 e at most, in perchlorates, where our DFT code's match a calculation with all the electrons."}, "notes": ["A Bader charge is not an oxidation state: in a salt it's usually smaller, and in an alloy it also counts how the atoms share the space.", "Our own script averages the atoms' charges, and gives any maximum of the density on a bond between two like atoms of a non-metal or metalloid to those atoms."], "caution": "The crystal's structure or ground state is in some doubt; see the notes after the results.", "structure": {"cell": {"a": 5.979, "c": 12.264}, "sites": [["In", "8d", 0.2425, 0.25, 0.125], ["Ge", "4a", 0, 0, 0], ["S", "4b", 0, 0, 0.5]], "relaxed_in": "r²SCAN+rVV10", "starting_structure": "a calculated one from the Alexandria database"}, "values": {"mean_charges_e": {"In": 0.78, "Ge": -0.56, "S": -1.0}, "mean_basin_volumes_Å3": {"In": 24.4, "Ge": 30.0, "S": 30.7}}, "ground_state": {"method": "r²SCAN+rVV10", "program": "our DFT code", "energy_above_hull_meV_per_atom": 33, "magnetic_order": "none"}, "notes_on_the_results": {"notes": ["The remaining notes are on the crystal's structure and ground state.", "In r²SCAN+rVV10, a gap as narrow as this crystal's is often half the real one, or less."]}, "run_times": {"this_property": ["Our DFT code, r²SCAN+rVV10 single point with Bader charges (8 atoms, 200 k-points): 26 s on 4 vCPUs (AMD EPYC)."]}}